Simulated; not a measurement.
{"formula": "HfSi2O6", "space_group": "C2/c", "property": "phonon spectrum", "method": {"name": "harmonic phonons by finite displacements in r²SCAN", "program": "The DFT code for the forces and phonopy 4.13 for the interpolation, with our own scripts for the force constants and sums", "known_error": "In our tests of r²SCAN on insulators without moments, the highest optical frequency at Γ, without any longitudinal shift, was typically 1.3% from the measured one (91 crystals) and the entropy at 298 K 1.2% (62), with nine in ten within about 6 and 4%, but one soft polar mode was 30% too low."}, "notes": ["The force constants are from frozen waves at 6 distinct wavevectors, on a superlattice that is at least 10 Å across.", "The LO–TO splitting is from Born charges and ε∞ found by perturbation theory with r²SCAN.", "The optical frequencies at Γ are without the shift of the longitudinal modes.", "The sums over the modes are given whether or not the crystal survives to each temperature, and leave out anharmonicity and thermal expansion.", "An instability between the calculated wavevectors could be missed, as could a weak one to a uniform strain.", "The Debye temperature is that of a Debye spectrum with the same mean frequency, and can lie far from the usual one, which rests on the sound waves.", "The dispersion's lines are in the reciprocal axes of the conventional cell, and run from Γ up to the wave that doubles the primitive cell. A point with * is interpolated, which is least sure for the lowest branches, and can make a real mode imaginary. At ζ = 0 the longitudinal modes have their shift for that direction.", "Wavevectors q are in the reciprocal axes of the conventional cell.", "The values leave out spin–orbit coupling.", "The remaining notes are on the crystal's structure and ground state.", "The gap in r²SCAN is typically 20 to 30% too narrow, by our tests."], "values": {"has_imaginary_modes": false, "highest_frequency_cm-1": 1195, "optical_frequencies_at_gamma_cm-1": [95, 109, 119, 120, 138, 160, 166, 167, 184, 208, 208, 245, 266, 270, 291, 299, 335, 339, 348, 353, 368, 368, 377, 385, 392, 449, 450, 456, 497, 506, 535, 578, 579, 583, 599, 648, 692, 803, 806, 819, 819, 841, 899, 963, 1009, 1010, 1048, 1063, 1067, 1109, 1114], "highest_longitudinal_frequency_at_gamma_cm-1": 1195, "frequencies_at_zone_boundary_cm-1": {"q = (1/2, 1/2, 1/2)": [46, 89, 96, 116, 121, 143, 145, 161, 169, 173, 216, 217, 228, 248, 270, 282, 287, 295, 310, 312, 323, 324, 350, 368, 368, 381, 422, 433, 440, 441, 495, 501, 507, 532, 560, 580, 583, 592, 705, 709, 731, 735, 818, 819, 875, 883, 973, 976, 1026, 1048, 1123, 1123, 1142, 1149], "q = (1, 0, 0)": [54, 73, 106, 112, 117, 121, 121, 145, 149, 169, 184, 184, 212, 220, 278, 282, 286, 288, 324, 326, 340, 358, 363, 377, 379, 379, 400, 400, 437, 439, 482, 490, 509, 542, 542, 560, 570, 614, 675, 696, 801, 805, 818, 836, 837, 962, 968, 1005, 1013, 1064, 1066, 1107, 1129, 1145], "q = (1/2, 1/2, 0)": [58, 63, 91, 103, 106, 120, 122, 138, 148, 169, 172, 183, 208, 231, 264, 273, 279, 284, 304, 321, 348, 352, 368, 372, 373, 386, 388, 401, 430, 460, 468, 491, 529, 543, 549, 567, 575, 617, 668, 692, 796, 808, 824, 836, 886, 896, 963, 998, 1055, 1064, 1067, 1087, 1114, 1158], "q = (0, 0, 1/2)": [79, 79, 89, 89, 124, 124, 154, 154, 168, 168, 223, 223, 230, 230, 267, 267, 298, 298, 306, 306, 319, 319, 337, 337, 386, 386, 418, 418, 450, 450, 490, 490, 520, 520, 576, 576, 599, 599, 713, 713, 724, 724, 836, 836, 870, 870, 977, 977, 1019, 1019, 1118, 1118, 1155, 1155], "q = (1, 0, 1/2)": [103, 103, 110, 110, 127, 127, 143, 143, 190, 190, 227, 227, 244, 244, 276, 276, 288, 288, 303, 303, 328, 328, 372, 372, 380, 380, 428, 428, 437, 437, 497, 497, 536, 536, 552, 552, 581, 581, 696, 696, 736, 736, 834, 834, 871, 871, 972, 972, 1053, 1053, 1128, 1128, 1137, 1137]}, "dispersion_cm-1": {"(ζ, 0, 0)": {"ζ = 0": [0, 0, 0, 95, 109, 119, 120, 138, 160, 167, 167, 186, 208, 214, 245, 266, 291, 299, 314, 335, 339, 348, 367, 368, 368, 377, 385, 392, 449, 451, 456, 497, 506, 535, 579, 579, 583, 599, 668, 692, 803, 806, 819, 841, 899, 943, 963, 1010, 1048, 1063, 1067, 1079, 1109, 1114], "ζ = 1/2*": [49, 64, 89, 103, 104, 107, 122, 146, 156, 163, 176, 182, 203, 226, 261, 266, 284, 305, 316, 330, 348, 353, 365, 370, 373, 382, 388, 392, 433, 461, 463, 494, 509, 535, 562, 570, 583, 601, 676, 690, 795, 809, 824, 836, 870, 955, 958, 1015, 1020, 1063, 1066, 1107, 1119, 1124], "ζ = 1": [54, 73, 106, 112, 117, 121, 121, 145, 149, 169, 184, 184, 212, 220, 278, 282, 286, 288, 324, 326, 340, 358, 363, 377, 379, 379, 400, 400, 437, 439, 482, 490, 509, 542, 542, 560, 570, 614, 675, 696, 801, 805, 818, 836, 837, 962, 968, 1005, 1013, 1064, 1066, 1107, 1129, 1145]}, "(0, ζ, 0)": {"ζ = 0": [0, 0, 0, 95, 109, 119, 120, 138, 167, 167, 172, 184, 208, 208, 247, 266, 270, 291, 300, 335, 339, 348, 353, 368, 377, 380, 392, 420, 449, 451, 459, 497, 512, 535, 578, 579, 583, 643, 648, 692, 803, 806, 819, 820, 841, 899, 963, 1009, 1048, 1063, 1067, 1077, 1114, 1195], "ζ = 1/2*": [40, 76, 98, 106, 117, 118, 124, 126, 149, 162, 179, 184, 212, 217, 265, 275, 281, 288, 294, 327, 339, 350, 368, 374, 374, 380, 396, 408, 439, 447, 470, 492, 529, 532, 556, 562, 579, 628, 665, 696, 804, 805, 819, 825, 840, 927, 966, 1004, 1036, 1064, 1067, 1092, 1112, 1178], "ζ = 1": [54, 73, 106, 112, 117, 121, 121, 145, 149, 169, 184, 184, 212, 220, 278, 282, 286, 288, 324, 326, 340, 358, 363, 377, 379, 379, 400, 400, 437, 439, 482, 490, 509, 542, 542, 560, 570, 614, 675, 696, 801, 805, 818, 836, 837, 962, 968, 1005, 1013, 1064, 1066, 1107, 1129, 1145]}, "(0, 0, ζ)": {"ζ = 0": [0, 0, 0, 95, 109, 119, 120, 138, 160, 167, 167, 187, 208, 216, 245, 266, 273, 291, 299, 335, 339, 348, 353, 368, 368, 377, 385, 392, 449, 456, 497, 506, 535, 550, 579, 583, 588, 599, 649, 692, 803, 806, 819, 841, 843, 899, 963, 1009, 1010, 1048, 1067, 1109, 1114, 1172], "ζ = 1/4*": [44, 51, 75, 96, 125, 131, 154, 155, 167, 174, 183, 193, 218, 245, 248, 253, 277, 277, 294, 319, 333, 344, 351, 356, 375, 380, 398, 412, 431, 471, 485, 508, 523, 537, 575, 583, 596, 596, 663, 694, 767, 783, 830, 840, 849, 892, 969, 992, 1011, 1037, 1091, 1119, 1126, 1170], "ζ = 1/2": [79, 79, 89, 89, 124, 124, 154, 154, 168, 168, 223, 223, 230, 230, 267, 267, 298, 298, 306, 306, 319, 319, 337, 337, 386, 386, 418, 418, 450, 450, 490, 490, 520, 520, 576, 576, 599, 599, 713, 713, 724, 724, 836, 836, 870, 870, 977, 977, 1019, 1019, 1118, 1118, 1155, 1155]}}, "density_of_states": {"bin_width_cm-1": 100, "percent_of_modes": [5, 15, 13, 15, 9, 11, 4, 4, 7, 4, 5, 6]}, "mean_frequency_cm-1": 498, "mean_frequency_by_element_cm-1": {"Hf": 166, "Si": 595, "O": 521}, "debye_temperature_of_the_mean_frequency_K": 955, "widest_gap_cm-1": 0, "zero_point_energy_meV_per_atom": 92.6, "vibrational_free_energy_meV_per_atom": {"50 K": 92, "100 K": 91, "200 K": 84, "298 K": 72, "600 K": 1, "1000 K": -143}, "vibrational_entropy_J_per_K_mol_atoms": {"50 K": 1.0, "100 K": 3.6, "200 K": 9.8, "298 K": 15.4, "600 K": 28.7, "1000 K": 40.2}, "isochoric_heat_capacity_J_per_K_mol_atoms": {"50 K": 2.2, "100 K": 5.9, "200 K": 12.0, "298 K": 16.0, "600 K": 21.5, "1000 K": 23.5}, "isochoric_specific_heat_at_298_K_J_per_g_K": 0.435, "mean_on_site_force_constant_N_per_m": {"Hf": 444, "Si": 741, "O": 348}, "rms_displacement_along_one_axis_at_298_K_Å": {"Hf": 0.063, "Si": 0.068, "O": 0.088}, "rms_displacement_along_one_axis_at_0_K_Å": {"Hf": 0.028, "Si": 0.041, "O": 0.056}, "rms_displacement_by_axis_at_298_K_Å": {"Hf": {"a": 0.062, "b": 0.061, "c": 0.066}, "Si": {"a": 0.065, "b": 0.075, "c": 0.064}, "O": {"a": 0.082, "b": 0.096, "c": 0.087}}}, "structure": {"cell": {"a": 9.849, "b": 9.137, "c": 5.371, "beta": 109.33}, "sites": [["Hf", "4e", 0, 0.115, 0.25], ["Si", "8f", 0.2007, 0.4198, 0.2427], ["O", "8f", 0.1218, 0.0649, 0.6413], ["O", "8f", 0.1443, 0.2534, 0.212], ["O", "8f", 0.1441, 0.4996, 0.9589]], "relaxed_in": "r²SCAN", "starting_structure": "a calculated one from the Alexandria database"}, "ground_state": {"method": "r²SCAN", "program": "dft", "energy_above_hull_meV_per_atom": 50, "magnetic_order": "none"}, "notes_on_the_results": {"notes": ["The zone's boundary is listed only where a wave doubles the cell. The softest mode there has 64% of its kinetic energy on Hf and 27% on O. O moves furthest.", "The spectrum has no gap wider than 6 cm⁻¹."]}, "run_times": {"this_property": ["r²SCAN single point, 29 runs (18 atoms, 64 k-points): 20 to 37 s each on 4 vCPUs (AMD EPYC), summing to 14 min.", "r²SCAN single point, 96 runs (36 atoms, 32 k-points): 13 to 27 s each on 16 vCPUs (AMD EPYC), summing to 29 min.", "r²SCAN DFPT permittivity and Born charges with their ground state (18 atoms, 45 k-points, further k-points of its own for the field's response): 3 s on one H100 GPU.", "phonopy, phonon spectrum and thermal properties from given force constants (18 atoms): 4 s on 4 vCPUs (AMD EPYC).", "phonopy, phonon density of states from given force constants (18 atoms): 2 s on 4 vCPUs (AMD EPYC).", "phonopy, phonon dispersion from given force constants (18 atoms): 2 s on 4 vCPUs (AMD EPYC).", "Together these used 8.5 vCPU-hours and 3 s of an H100."]}}